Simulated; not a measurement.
{"material": "amorphous Si₈₆Zr₁₄ oxynitride with 55% N", "family": "silicate glasses and oxynitrides", "design": {"base": "Si", "second": "Zr", "second_percent": 14, "third": null, "third_percent": 0, "fourth": null, "fourth_percent": 0, "nitrogen": 55}, "nominal_atomic_percent": {"N": 33.59, "O": 27.48, "Si": 33.48, "Zr": 5.45}, "method": "The learned potential PET-MAD-S 1.6 cooled 6 melts of about 100 atoms (starting temperature 3500 to 4200 K) at 78 to 92 K/ps, with its pressure corrected to DFT's, to 45% of their starting temperature, and then to 300 K in a few ps. r²SCAN+rVV10 then relaxed each glass's atoms and volume at 0 K. Springs kept the hot anions from pairing. So fast a quench leaves more disorder than a real glass has, and the composition may really crystallise or unmix. VASP then calculated the cells in r²SCAN+rVV10 at one k-point, without spin. A cell counts as relaxed if no force is over 0.15 eV/Å. A learned potential proposes how the ions follow a strain or a field, and directions in which it slides are pinned. That can leave one cell's modulus a fifth too high. The moduli are Voigt's averages, an upper bound. Neighbours are counted within 1.32 times the cation's usual distance to its three nearest anions, and their means are over the cations. The mean bond length averages each kind of bond's median. The formation energy is from the elements' crystals and molecules, whose runs had their own cutoff and k-meshes, with no correction. The electrons' responses are plain r²SCAN's. The spectrum is of independent electrons on a finer mesh, with the empty bands raised by HSE06's shift. Tauc's line is fitted where α is 30,000 to 200,000 per cm, and no gap is given where it ends well below the cells' lowest transitions. The index is at 633 nm, from ε∞ in a finite field, with that spectrum's dispersion.", "check_against_measurements": {"summary": "Against measurements on dense films and bulk glasses of oxides and oxynitrides, this method's mean error, and its root-mean-square error in a change, were: density 1% low and 5% (45 cases); Young's modulus 18% low and 21% (29 cases); index 1% high and 3% (34 cases); dielectric constant κ 3% low and 37% (76 cases); Tauc gap 13% low and 23% (31 cases, and 1 with no value). Over amorphous materials of all sorts, they were 1% high and 2% for 50 bond lengths, and 1% high and 13% for 53 coordination numbers. No formation energy or thermal conductivity was compared.", "properties": {"density": {"bar": "met", "least_change_taken_as_resolved": "12%"}, "Young's modulus": {"bar": "missed, with an error in a change of 21% (23% among films), against a bar of 11% and 64% for predicting no change", "least_change_taken_as_resolved": "26%"}, "refractive index": {"bar": "missed, with an error in a change of 4.1% among films, against a bar of 3.5% and 19% for predicting no change", "least_change_taken_as_resolved": "7%"}, "dielectric constant κ": {"bar": "missed, with an error in a change of 37% (45% among films), against a bar of 15% and 90% for predicting no change", "least_change_taken_as_resolved": "57%"}, "Tauc gap": {"bar": "missed, with an error in a change of 23%, against a bar of 9% and 39% for predicting no change", "least_change_taken_as_resolved": "26%"}, "mean bond length": {"bar": "missed, with an error in a change of 2.7% among films, against a bar of 2% and 22% for predicting no change", "least_change_taken_as_resolved": "4%"}, "mean coordination number": {"bar": "missed, with an error in a change of 13% (15% among films), against a bar of 10% and 69% for predicting no change", "least_change_taken_as_resolved": "17%"}}}, "density_g_per_cm3": {"mean": 3.218, "standard_error": 0.022, "cells": 6}, "youngs_modulus_gpa": {"mean": 166.507, "standard_error": 4.27, "cells": 6}, "refractive_index": {"mean": 1.927, "standard_error": 0.009, "cells": 4}, "static_dielectric_constant": {"mean": 8.413, "standard_error": 0.262, "cells": 4}, "tauc_gap_ev": {"mean": 3.94, "standard_error": 0.115, "cells": 4}, "mean_coordination": {"mean": 4.226, "standard_error": 0.025, "cells": 6}, "mean_bond_length_angstrom": {"mean": 1.784, "standard_error": 0.007, "cells": 6}, "formation_energy_ev_per_atom": {"mean": -1.917, "standard_error": 0.009, "cells": 6}, "reuss_lower_bound_on_youngs_modulus_gpa": 156.828, "neighbours": {"N": {"Si": {"number": 2.545, "median_distance_angstrom": 1.731}, "Zr": {"number": 0.515, "median_distance_angstrom": 2.179}}, "O": {"Si": {"number": 1.764, "median_distance_angstrom": 1.639}, "Zr": {"number": 0.485, "median_distance_angstrom": 2.145}}, "Si": {"N": {"number": 2.557, "median_distance_angstrom": 1.731}, "O": {"number": 1.448, "median_distance_angstrom": 1.639}}, "Zr": {"N": {"number": 3.152, "median_distance_angstrom": 2.179}, "O": {"number": 2.424, "median_distance_angstrom": 2.145}}}, "spectrum": {"note": "Near and below the gap it includes the defect states that so fast a quench leaves.", "photon_energy_ev": [2.9, 3.4, 3.9, 4.4, 4.9, 5.4, 5.9, 6.4, 6.9], "epsilon_2": [0.001, 0.036, 0.078, 0.189, 0.475, 0.941, 1.324, 1.585, 1.846]}, "notes_on_the_results": {"remarks": ["HSE06's highest filled and lowest empty levels at Γ, which may be a defect's, lie 3.63, 4.09, 4.14, 3.01 eV apart in the cells. It puts the six levels on each side of the gap 0.97 eV further apart, on average, than r²SCAN does.", "Tauc's line is fitted to the cells' mean r²SCAN spectrum of independent electrons, raised by that much, where α is 30,000 to 200,000 cm⁻¹. α first reaches 10,000 cm⁻¹ at 3.95 eV and 100,000 cm⁻¹ at 5.30 eV.", "The cells' own indices are 1.946, 1.928, 1.902, 1.931, and those cells' mean density is 3.215 g/cm³."]}, "run_times": ["melt and quench on the learned potential PET-MAD-S 1.6 (with VASP's single points, to correct its pressure), 6 runs (95 to 103 atoms): 3,939 to 8,900 s each on 4 vCPUs (AMD EPYC).", "r²SCAN+rVV10 relaxation in VASP, 6 runs (95 to 103 atoms): 212 to 352 s each on 16 vCPUs (AMD EPYC, Intel Xeon).", "r²SCAN response to a field in VASP, 4 runs (95 to 103 atoms): 638 to 1,887 s each on 16 vCPUs (AMD EPYC, Intel Xeon).", "r²SCAN+rVV10 force constants in VASP, 4 runs (95 to 103 atoms): 475 to 745 s each on 16 vCPUs (AMD EPYC).", "r²SCAN+rVV10 elastic constants in VASP, 6 runs (95 to 103 atoms): 523 to 761 s each on 16 vCPUs (AMD EPYC, Intel Xeon).", "HSE06 levels in VASP, 4 runs (95 to 103 atoms): 123 to 251 s each on 16 vCPUs (AMD EPYC).", "r²SCAN optical spectrum in VASP, 4 runs (95 to 103 atoms): 387 to 745 s each on 16 vCPUs (AMD EPYC, Intel Xeon)."]}